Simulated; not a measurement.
{"series": "Al(Cp)* → Al* + (Cp)* (Cp is cyclopentadienyl, C5H5), on the clean faces of conductors", "what_changes": "the face", "about": "These values are gathered from the members' own records, and the series may have further members that aren't given here. A pair of members is compared in the methods that have both. The methods disagree on it if two put it in opposite orders, each by more than any stated margin, and it's otherwise too close to tell if one is within that margin. Signs are counted likewise. A percentage is null where the mean size is within the margin. Agreement between methods doesn't show that they're right.", "quantities": [{"quantity": "the reaction's energy, in eV", "methods_and_checks": ["Plane-wave PAW DFT. rev-vdW-DF2 made the structures and vibrations, from starts that learned potentials proposed, and r²SCAN+rVV10, optB88-vdW and RPBE are single points on those structures. optB88-vdW is close kin to rev-vdW-DF2, so their agreement shows little, and RPBE has no dispersion, so it binds large fragments too weakly. A star marks what is adsorbed. Each fragment is alone in its cell on a clean face, where a film that grows is crowded and rough. Energies are electronic, with no zero-point energy unless they say so. Against 9 binding energies of H, O and small molecules on Ru, Rh and Ir, derived from measurements, the mean absolute error was 0.33 eV (29% of the mean size) in rev-vdW-DF2, 0.49 (43%) in r²SCAN+rVV10, 0.33 (29%) in optB88-vdW and 0.29 (25%) in RPBE. In rev-vdW-DF2, all of them were too strong. RPBE's error is mostly that of NH₃ and two alkanes, which it binds too weakly or not at all. In rev-vdW-DF2, 7 differences between them of over 0.2 eV (0.61 on average) were 25% off, and 100% had the right sign. So rev-vdW-DF2 missed our pass mark (0.2 eV and 25%, with differences under 50% off and 85% right in sign). Trends between faces are barely tested. No measured case had a halogen, a precursor or a large ligand, or was on Mo or a compound. In all 26 whole reactions that were checked against tabulated enthalpies (of metal halides, carbonyls and RuO₄), all four methods put the way from the gaseous precursor to the film too far uphill, by a mean 1.6 to 1.9 eV a molecule (47% to 57% of the mean size). Their spread doesn't show this error, and how it's shared among the steps is unknown."], "members": [{"member": "Al₃Sc(111)", "rev-vdW-DF2": -0.62, "r²SCAN+rVV10": -0.5, "optB88-vdW": -0.63, "RPBE": -0.05}, {"member": "Al₃Ta(110)", "rev-vdW-DF2": -0.14, "r²SCAN+rVV10": -0.07, "optB88-vdW": -0.15, "RPBE": -0.2}, {"member": "Al₃Ti(110)", "rev-vdW-DF2": 0.42, "r²SCAN+rVV10": 0.59, "optB88-vdW": 0.38, "RPBE": 0.54}, {"member": "CoAl(110)", "rev-vdW-DF2": 0.36, "r²SCAN+rVV10": 0.35, "optB88-vdW": 0.53, "RPBE": 1.15}, {"member": "D0₂₃-ZrAl₃(110)", "rev-vdW-DF2": -0.04, "r²SCAN+rVV10": 0.01, "optB88-vdW": -0.07, "RPBE": 0.08}, {"member": "IrAl(110)", "rev-vdW-DF2": 0.46, "r²SCAN+rVV10": 0.56, "optB88-vdW": 0.6, "RPBE": 1.13}, {"member": "NiAl(100)", "note": "Al(Cp)* has a ring that lies on the slab, and holds its Al by only one carbon, so it's well on the way to splitting.", "rev-vdW-DF2": -0.95, "r²SCAN+rVV10": -1.11, "optB88-vdW": -0.94, "RPBE": -1.07}, {"member": "NiAl(110)", "rev-vdW-DF2": 1.19, "r²SCAN+rVV10": 1.3, "optB88-vdW": 1.3, "RPBE": 1.91}, {"member": "Ni₂Al₃(10-11)", "rev-vdW-DF2": -0.81, "r²SCAN+rVV10": -0.78, "optB88-vdW": -0.85, "RPBE": -0.25}, {"member": "RhAl(110)", "rev-vdW-DF2": 0.65, "r²SCAN+rVV10": 0.79, "optB88-vdW": 0.75, "RPBE": 1.34}, {"member": "RuAl(100)", "rev-vdW-DF2": -0.34, "r²SCAN+rVV10": -0.15, "optB88-vdW": -0.34, "RPBE": -0.09}, {"member": "RuAl(110)", "note": "Al(Cp)* has a ring that lies on the slab, and holds its Al by only one carbon, so it's well on the way to splitting.", "rev-vdW-DF2": -0.39, "r²SCAN+rVV10": -0.53, "optB88-vdW": -0.33, "RPBE": -0.36}, {"member": "γ-TiAl(110)", "rev-vdW-DF2": 0.85, "r²SCAN+rVV10": 1.09, "optB88-vdW": 0.81, "RPBE": 1.01}, {"member": "η₂-CuAl(001)", "rev-vdW-DF2": -0.49, "r²SCAN+rVV10": -0.46, "optB88-vdW": -0.54, "RPBE": -0.02}, {"member": "θ-CuAl₂(001)", "rev-vdW-DF2": -0.37, "r²SCAN+rVV10": -0.28, "optB88-vdW": -0.37, "RPBE": -0.07}, {"member": "θ-CuAl₂(101)", "rev-vdW-DF2": 0.13, "r²SCAN+rVV10": -0.03, "optB88-vdW": 0.15, "RPBE": 0.52}], "agreement": {"margin": 0.05, "all methods but RPBE": {"on_each_member's_sign": {"agree": 14, "disagree": 0, "too_close_to_tell": 2}, "on_each_pair's_order": {"agree": 110, "disagree": 2, "too_close_to_tell": 8}}, "all methods": {"on_each_member's_sign": {"agree": 12, "disagree": 1, "too_close_to_tell": 3}, "on_each_pair's_order": {"agree": 95, "disagree": 12, "too_close_to_tell": 13}}, "r²SCAN+rVV10 against rev-vdW-DF2": {"on_each_member's_sign": {"agree": 14, "disagree": 0, "too_close_to_tell": 2}, "on_each_pair's_order": {"agree": 111, "disagree": 1, "too_close_to_tell": 8}, "mean_difference": 0.0544, "mean_absolute_difference_as_percent_of_the_mean_size": 22.0, "mean_absolute_difference_in_changes_between_members_as_percent_of_their_mean_size": 19.0}, "optB88-vdW against rev-vdW-DF2": {"on_each_member's_sign": {"agree": 15, "disagree": 0, "too_close_to_tell": 1}, "on_each_pair's_order": {"agree": 115, "disagree": 1, "too_close_to_tell": 4}, "mean_difference": 0.0244, "mean_absolute_difference_as_percent_of_the_mean_size": 10.1, "mean_absolute_difference_in_changes_between_members_as_percent_of_their_mean_size": 10.8}, "RPBE against rev-vdW-DF2": {"on_each_member's_sign": {"agree": 13, "disagree": 0, "too_close_to_tell": 3}, "on_each_pair's_order": {"agree": 97, "disagree": 12, "too_close_to_tell": 11}, "mean_difference": 0.354, "mean_absolute_difference_as_percent_of_the_mean_size": 73.3, "mean_absolute_difference_in_changes_between_members_as_percent_of_their_mean_size": 48.1}}}, {"quantity": "the barrier, as the rise from the reactants to the highest of them, the top and the products, in eV", "methods_and_checks": ["Plane-wave PAW DFT. rev-vdW-DF2 made the structures and vibrations, from starts that learned potentials proposed, and r²SCAN+rVV10, optB88-vdW and RPBE are single points on those structures. optB88-vdW is close kin to rev-vdW-DF2, so their agreement shows little, and RPBE has no dispersion, so it binds large fragments too weakly. A star marks what is adsorbed. Each fragment is alone in its cell on a clean face, where a film that grows is crowded and rough. Energies are electronic, with no zero-point energy unless they say so. Against 15 barriers of small molecules on Ru, Rh, Ir and NiAl, derived from measurements (three are those of functionals that match molecular beams, one of them RPBE), the mean absolute error was 0.41 eV (46% of the mean size) in rev-vdW-DF2, 0.50 (55%) in r²SCAN+rVV10, 0.35 (39%) in optB88-vdW and 0.16 (18%) in RPBE. On average rev-vdW-DF2 put the 7 from the gas 0.56 eV (77%) too low, the 5 splittings on the surface 0.29 eV (31%) too low and the 3 recombinations 0.28 eV (22%) too high. In rev-vdW-DF2, 29 differences between them of over 0.2 eV (0.87 on average) were 58% off, and 86% had the right sign. So rev-vdW-DF2 missed our pass mark (0.2 eV and 25%, with differences under 50% off and 85% right in sign). RPBE met it. Trends between faces are barely tested. No measured case had a halogen, a precursor or a large ligand, or was on Mo or a silicide. In all 26 whole reactions that were checked against tabulated enthalpies (of metal halides, carbonyls and RuO₄), all four methods put the way from the gaseous precursor to the film too far uphill, by a mean 1.6 to 1.9 eV a molecule (47% to 57% of the mean size). Their spread doesn't show this error, and how it's shared among the steps is unknown."], "members": [{"member": "Al₃Sc(111)", "rev-vdW-DF2": 0.36, "r²SCAN+rVV10": 0.46, "optB88-vdW": 0.31, "RPBE": 0.74}, {"member": "Al₃Ta(110)", "rev-vdW-DF2": 0.36, "r²SCAN+rVV10": 0.41, "optB88-vdW": 0.37, "RPBE": 0.33}, {"member": "Al₃Ti(110)", "rev-vdW-DF2": 0.79, "r²SCAN+rVV10": 0.98, "optB88-vdW": 0.77, "RPBE": 0.92}, {"member": "CoAl(110)", "rev-vdW-DF2": 0.97, "r²SCAN+rVV10": 1.1, "optB88-vdW": 1.02, "RPBE": 1.55}, {"member": "D0₂₃-ZrAl₃(110)", "r²SCAN+rVV10": 0.73, "optB88-vdW": 0.59, "RPBE": 0.75}, {"member": "IrAl(110)", "rev-vdW-DF2": 1.16, "r²SCAN+rVV10": 1.33, "optB88-vdW": 1.21, "RPBE": 1.74}, {"member": "NiAl(100)", "note": "Al(Cp)* has a ring that lies on the slab, and holds its Al by only one carbon, so it's well on the way to splitting. ", "rev-vdW-DF2": 0.59, "r²SCAN+rVV10": 0.6, "optB88-vdW": 0.6, "RPBE": 0.51}, {"member": "NiAl(110)", "rev-vdW-DF2": 1.65, "r²SCAN+rVV10": 1.89, "optB88-vdW": 1.68, "RPBE": 2.25}, {"member": "Ni₂Al₃(10-11)", "r²SCAN+rVV10": 0.27, "optB88-vdW": 0.22, "RPBE": 0.65}, {"member": "RhAl(110)", "rev-vdW-DF2": 0.96, "r²SCAN+rVV10": 1.1, "optB88-vdW": 1.04, "RPBE": 1.59}, {"member": "RuAl(100)", "rev-vdW-DF2": 0.29, "r²SCAN+rVV10": 0.4, "optB88-vdW": 0.31, "RPBE": 0.58}, {"member": "RuAl(110)", "note": "Al(Cp)* has a ring that lies on the slab, and holds its Al by only one carbon, so it's well on the way to splitting.", "rev-vdW-DF2": 0.29, "r²SCAN+rVV10": 0.32, "optB88-vdW": 0.29, "RPBE": 0.28}, {"member": "γ-TiAl(110)", "note": "The top has a moment, but r²SCAN+rVV10 would make the whole slab a magnet. So that method ran without spin, and its energy includes rev-vdW-DF2's change with spin, of -0.00 eV. The top has a moment in RPBE that differs from rev-vdW-DF2's by over 2 μB, so that energy may include the slab's own magnetism.", "rev-vdW-DF2": 1.02, "r²SCAN+rVV10": 1.28, "optB88-vdW": 0.98, "RPBE": 1.15}, {"member": "η₂-CuAl(001)", "note": "On the lowest proposed path DFT couldn't converge this step's saddle, so the barrier is only an estimate, which may be too high or too low.", "rev-vdW-DF2": 0.06, "r²SCAN+rVV10": 0.07, "optB88-vdW": 0.02, "RPBE": 0.43}, {"member": "θ-CuAl₂(001)", "note": "In DFT a rough band between a minimum of the reactants and one of the products showed no saddle above both, so the top is the highest minimum on it.", "r²SCAN+rVV10": 0.68, "optB88-vdW": 0.6, "RPBE": 0.98}, {"member": "θ-CuAl₂(101)", "rev-vdW-DF2": 0.49, "r²SCAN+rVV10": 0.55, "optB88-vdW": 0.5, "RPBE": 0.7}]}]}